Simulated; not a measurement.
{"formula": "Gd2Mo2C3", "space_group": "C2/m", "property": "Bader charges", "method": {"name": "r²SCAN, with Bader's analysis of the density", "program": "our DFT code", "known_error": "In our tests on over 100 crystals, our DFT code's and VASP's mean charges of an element differed by 0.01 e in the median, and by about 0.3 e at most, in perchlorates, where our DFT code's match a calculation with all the electrons."}, "notes": ["A Bader charge is not an oxidation state: in a salt it's usually smaller, and in an alloy it also counts how the atoms share the space.", "Our own script averages the atoms' charges, and gives any maximum of the density on a bond between two like atoms of a non-metal or metalloid to those atoms.", "Electrons between the atoms, as in an electride, count as an atom's unless the density has a maximum there.", "The remaining notes are on the crystal's structure and ground state.", "r²SCAN can choose the wrong magnetic order in a metal."], "caution": "The crystal's structure or ground state is in some doubt; see the notes after the results.", "structure": {"cell": {"a": 11.896, "b": 3.365, "c": 5.773, "beta": 113.6}, "sites": [["Gd", "4i", 0.3917, 0, 0.1809], ["Mo", "4i", 0.1587, 0, 0.3238], ["C", "2a", 0, 0, 0], ["C", "4i", 0.2497, 0, 0.73]], "relaxed_in": "r²SCAN", "starting_structure": "a measured one from the Crystallography Open Database"}, "values": {"mean_charges_e": {"Gd": 1.57, "Mo": 0.91, "C": -1.65}, "mean_basin_volumes_Å3": {"Gd": 16.7, "Mo": 16.6, "C": 13.1}}, "ground_state": {"method": "r²SCAN", "program": "our DFT code", "energy_above_hull_meV_per_atom": 0, "magnetic_order": "antiferromagnetic"}, "notes_on_the_results": {"notes": ["The remaining notes are on the crystal's structure and ground state.", "Learned potentials relaxed some other structures of this formula and put them higher, and DFT didn't calculate them, so one may still be lower."]}, "run_times": {"this_property": ["Our DFT code, r²SCAN single point with Bader charges (14 atoms, 450 k-points, spin-polarised): 35 s on 16 vCPUs (AMD EPYC)."]}}